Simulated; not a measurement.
{"material": "amorphous Y₀.₈Al₀.₂O₁.₅ on 4H-SiC", "family": "amorphous insulators on GaN and silicon carbide", "design": {"channel": "4H-SiC", "host": "Y", "guest": "Al", "share": 0.2, "nitrogen": 0}, "what": "one cell of amorphous Y₀.₈Al₀.₂O₁.₅", "formula": "Al8Y32O60", "method": "Quenched from the melt with the learned potential PET-MAD, which also gave the vibrations, and relaxed with its cell in r²SCAN (our DFT code). The gap with vibrations is from one snapshot, so its difference from the gap at rest is noisy. A gap is at Γ. It passes over one filled level for every 20 anions, and up to as many empty ones that are spread over fewer than ten atoms. The optical permittivity is from r²SCAN in VASP.", "check_against_measurements": {"summary": "Barriers for holes were compared with 18 photoemission values from three groups, mostly of simple oxides on GaN. A change of insulator within one group's values was 0.63 eV off, against 1.03 eV for predicting no change, but among the metal oxides alone it was hardly better than predicting no change. Barriers for electrons failed the same check (1.6 eV off, no better than no change), and oxynitrides, the interface's own dipole and the other properties are unchecked.", "properties": {"barrier for holes": {"bar": "missed, with an error in a change of 0.63 eV, where 0.5 was allowed and predicting no change gives 1.03", "least_change_taken_as_resolved": "0.65 eV"}}, "failed": {"barrier for electrons": "an error in a change of 1.63 eV, against a bar of 0.50 and 1.60 for predicting no change"}}, "known_limit": "Against 12 measured cases on GaN and SiC, ten of this method's conduction edges were within about 0.8 eV, as often high as low. MgO's was about 3 eV too low, and that of an oxide of Al and Ti 1.5 eV too high. So a change in the barrier for electrons between insulators was no better than predicting none.", "caveats": ["By our own rule, a cell is partly crystallised if its cations' strongest Bragg peak is over half a perfect crystal's. Glassy ones have 0.15 to 0.4 of it, and some lie between.", "The hybrid's gaps of these glasses can miss those of real films by about 2 eV either way. Silica's is 9.9 eV against a measured 8.9 (Afanas'ev and Stesmans, 2000), and MgO's barriers on GaN are 2.3 eV for holes and 0.1 for electrons, against a measured 1.2 and 2.8 (Supardan and colleagues, 2019)."], "quench_ps": 13.8, "partly_crystallised": false, "density_g_cm3": 4.573, "optical_permittivity_zz": 3.563, "gap_ev": {"r2scan": 4.048, "hse06": 5.049, "dielectric_dependent_pbe0": 6.063, "dielectric_dependent_pbe0_with_vibrations": 5.699}, "cations": {"Al": {"anions_around": 4.25, "median_bond_angstrom": 1.783}, "Y": {"anions_around": 6.062, "median_bond_angstrom": 2.286}}, "largest_force_left_ev_angstrom": 0.023, "structure_from_learned_potential": {"lattice_angstrom": [[11.393, 0.0, 0.0], [0.0, 11.393, 0.0], [0.0, 0.0, 11.393]], "sites_fractional": [["O", 0.9668, 0.8597, 0.4883], ["Y", 0.7212, 0.5882, 0.2898], ["Y", 0.233, 0.9702, 0.6943], ["Y", 0.8875, 0.0249, 0.4114], ["O", 0.3274, 0.0919, 0.8276], ["O", 0.3003, 0.0291, 0.532], ["O", 0.1583, 0.6038, 0.8034], ["Y", 0.0093, 0.9723, 0.8936], ["Al", 0.3099, 0.1578, 0.1917], ["Y", 0.6552, 0.5098, 0.8981], ["O", 0.1696, 0.6058, 0.159], ["O", 0.5477, 0.9834, 0.6171], ["Y", 0.7604, 0.1708, 0.95], ["Y", 0.5252, 0.325, 0.0926], ["O", 0.933, 0.1061, 0.009], ["O", 0.3906, 0.2855, 0.226], ["O", 0.5204, 0.2571, 0.6523], ["O", 0.6843, 0.1999, 0.14], ["Y", 0.2759, 0.3838, 0.6315], ["O", 0.4228, 0.8058, 0.0445], ["Y", 0.3263, 0.9251, 0.3673], ["Al", 0.9092, 0.8588, 0.6414], ["O", 0.0965, 0.1017, 0.7767], ["O", 0.6184, 0.4234, 0.2316], ["O", 0.1735, 0.5098, 0.5341], ["Y", 0.3519, 0.5474, 0.8621], ["O", 0.8971, 0.7172, 0.2505], ["Y", 0.4894, 0.1999, 0.8277], ["O", 0.1626, 0.9404, 0.0147], ["Y", 0.1147, 0.6776, 0.6208], ["O", 0.1109, 0.2655, 0.5153], ["O", 0.7211, 0.4753, 0.7241], ["Y", 0.0033, 0.4287, 0.4445], ["O", 0.4696, 0.7856, 0.3692], ["O", 0.6225, 0.7005, 0.1654], ["O", 0.1118, 0.3551, 0.7524], ["O", 0.4796, 0.1363, 0.0212], ["Y", 0.348, 0.9709, 0.9886], ["O", 0.9379, 0.5102, 0.8498], ["O", 0.753, 0.6618, 0.9475], ["O", 0.8522, 0.1512, 0.5535], ["Y", 0.2015, 0.2358, 0.8885], ["Y", 0.4295, 0.6898, 0.1984], ["O", 0.6807, 0.1143, 0.7804], ["Y", 0.0439, 0.1151, 0.1701], ["O", 0.3791, 0.5371, 0.6685], ["Al", 0.0884, 0.4753, 0.8495], ["O", 0.5216, 0.6269, 0.8699], ["O", 0.5574, 0.749, 0.6067], ["Al", 0.71, 0.9707, 0.7248], ["O", 0.5083, 0.0228, 0.3702], ["O", 0.6283, 0.258, 0.4383], ["Y", 0.8252, 0.8661, 0.1543], ["O", 0.3509, 0.3454, 0.8281], ["O", 0.2059, 0.1378, 0.3074], ["O", 0.3684, 0.0159, 0.1834], ["O", 0.8537, 0.2769, 0.799], ["O", 0.6811, 0.9467, 0.053], ["O", 0.3724, 0.5528, 0.3399], ["Y", 0.4196, 0.6491, 0.516], ["O", 0.0124, 0.6288, 0.446], ["O", 0.2445, 0.7904, 0.2643], ["O", 0.882, 0.7029, 0.6669], ["O", 0.3643, 0.8544, 0.7652], ["O", 0.923, 0.1809, 0.2984], ["Y", 0.6221, 0.8823, 0.451], ["Y", 0.5767, 0.0419, 0.1823], ["Y", 0.5998, 0.7819, 0.9744], ["Y", 0.9063, 0.7052, 0.8605], ["O", 0.062, 0.8559, 0.7135], ["Al", 0.9139, 0.7379, 0.4038], ["Y", 0.7596, 0.2848, 0.2973], ["O", 0.6249, 0.3219, 0.9263], ["Al", 0.2078, 0.2659, 0.3955], ["O", 0.2108, 0.2006, 0.0798], ["Y", 0.7057, 0.6271, 0.5973], ["O", 0.1536, 0.3896, 0.313], ["O", 0.6172, 0.874, 0.8062], ["Al", 0.5032, 0.8596, 0.7047], ["Y", 0.4636, 0.1336, 0.5177], ["O", 0.7618, 0.7166, 0.437], ["Y", 0.1035, 0.7946, 0.1352], ["O", 0.9004, 0.3938, 0.6032], ["O", 0.9926, 0.9436, 0.2306], ["O", 0.2511, 0.749, 0.5094], ["O", 0.5951, 0.5411, 0.4617], ["O", 0.7387, 0.9614, 0.3078], ["O", 0.8534, 0.9196, 0.7857], ["Y", 0.1901, 0.6184, 0.3539], ["O", 0.4085, 0.4882, 0.0562], ["O", 0.9552, 0.8154, 0.0059], ["O", 0.3453, 0.2932, 0.4683], ["Y", 0.9972, 0.2181, 0.6601], ["Y", 0.4925, 0.3974, 0.3782], ["Al", 0.8651, 0.4219, 0.7489], ["O", 0.1543, 0.4162, 0.9716], ["Y", 0.7098, 0.2613, 0.6256], ["O", 0.7713, 0.9246, 0.5843], ["O", 0.8474, 0.4476, 0.3332], ["Y", 0.2388, 0.4297, 0.1384]]}, "structure_after_r2scan": {"lattice_angstrom": [[11.375, 0.378, 0.144], [0.378, 11.385, -0.164], [0.144, -0.164, 11.291]], "sites_fractional": [["O", 0.9375, 0.8562, 0.4919], ["Y", 0.703, 0.5932, 0.2989], ["Y", 0.2145, 0.9274, 0.65], ["Y", 0.91, 0.0241, 0.3899], ["O", 0.3491, 0.1077, 0.8297], ["O", 0.2852, 0.0258, 0.5137], ["O", 0.1125, 0.6044, 0.8146], ["Y", 0.0203, 0.9723, 0.8835], ["Al", 0.3478, 0.1611, 0.1574], ["Y", 0.7001, 0.5125, 0.9071], ["O", 0.1894, 0.6096, 0.1567], ["O", 0.518, 0.9828, 0.6205], ["Y", 0.7787, 0.1895, 0.9457], ["Y", 0.5325, 0.3437, 0.1032], ["O", 0.9525, 0.117, 0.0], ["O", 0.3942, 0.2944, 0.2327], ["O", 0.5181, 0.2593, 0.6552], ["O", 0.6981, 0.2031, 0.1357], ["Y", 0.2788, 0.4005, 0.6432], ["O", 0.3705, 0.7633, 0.0172], ["Y", 0.3414, 0.9434, 0.3397], ["Al", 0.8876, 0.8549, 0.6495], ["O", 0.1103, 0.0851, 0.755], ["O", 0.6176, 0.4248, 0.2483], ["O", 0.1638, 0.5053, 0.5325], ["Y", 0.3725, 0.5803, 0.8725], ["O", 0.8617, 0.717, 0.2552], ["Y", 0.4889, 0.2253, 0.8402], ["O", 0.1766, 0.9675, 0.0034], ["Y", 0.088, 0.6627, 0.6216], ["O", 0.1109, 0.256, 0.4826], ["O", 0.7187, 0.4597, 0.7191], ["Y", 0.0056, 0.4244, 0.427], ["O", 0.476, 0.7957, 0.3844], ["O", 0.5921, 0.6658, 0.1547], ["O", 0.1061, 0.3527, 0.7441], ["O", 0.4715, 0.1703, 0.0405], ["Y", 0.3614, 0.9626, 0.9547], ["O", 0.9113, 0.4981, 0.8482], ["O", 0.7698, 0.6808, 0.9682], ["O", 0.866, 0.1273, 0.5527], ["Y", 0.1959, 0.2281, 0.8789], ["Y", 0.4056, 0.6588, 0.1862], ["O", 0.6753, 0.1172, 0.8019], ["Y", 0.0715, 0.1132, 0.1565], ["O", 0.3646, 0.5589, 0.6783], ["Al", 0.0683, 0.4658, 0.854], ["O", 0.5525, 0.6209, 0.8678], ["O", 0.5485, 0.7508, 0.6263], ["Al", 0.7003, 0.965, 0.7725], ["O", 0.5119, 0.037, 0.3741], ["O", 0.6463, 0.261, 0.4407], ["Y", 0.8507, 0.861, 0.1446], ["O", 0.3359, 0.3643, 0.8381], ["O", 0.241, 0.1345, 0.2845], ["O", 0.4008, 0.0025, 0.1553], ["O", 0.8613, 0.2649, 0.7818], ["O", 0.6808, 0.9232, 0.0734], ["O", 0.371, 0.5588, 0.3553], ["Y", 0.4151, 0.6673, 0.5192], ["O", 0.0038, 0.6277, 0.4363], ["O", 0.2538, 0.7915, 0.271], ["O", 0.8763, 0.6967, 0.6735], ["O", 0.3471, 0.8584, 0.7692], ["O", 0.9398, 0.1841, 0.2867], ["Y", 0.6225, 0.8888, 0.4647], ["Y", 0.5978, 0.0509, 0.1932], ["Y", 0.5978, 0.7711, 0.9953], ["Y", 0.9238, 0.7052, 0.865], ["O", 0.0409, 0.8499, 0.711], ["Al", 0.8924, 0.7339, 0.4063], ["Y", 0.7702, 0.2898, 0.2948], ["O", 0.638, 0.3398, 0.9369], ["Al", 0.2263, 0.2671, 0.3762], ["O", 0.2259, 0.2094, 0.0696], ["Y", 0.6938, 0.6215, 0.6119], ["O", 0.1617, 0.394, 0.3006], ["O", 0.5763, 0.898, 0.84], ["Al", 0.4908, 0.8697, 0.7153], ["Y", 0.4418, 0.1311, 0.5327], ["O", 0.746, 0.7143, 0.4537], ["Y", 0.1568, 0.8022, 0.1077], ["O", 0.9041, 0.3808, 0.5846], ["O", 0.0167, 0.9405, 0.221], ["O", 0.2274, 0.7546, 0.5322], ["O", 0.5862, 0.5443, 0.4757], ["O", 0.7523, 0.9671, 0.3109], ["O", 0.8429, 0.9106, 0.8203], ["Y", 0.1855, 0.6247, 0.3547], ["O", 0.4019, 0.4948, 0.0579], ["O", 0.9932, 0.8137, 0.0027], ["O", 0.3434, 0.299, 0.475], ["Y", 0.0136, 0.2076, 0.6347], ["Y", 0.4959, 0.3952, 0.3964], ["Al", 0.8669, 0.4083, 0.7313], ["O", 0.1099, 0.3988, 0.9807], ["Y", 0.7126, 0.2444, 0.6238], ["O", 0.7414, 0.9147, 0.6266], ["O", 0.8451, 0.4552, 0.324], ["Y", 0.2306, 0.4196, 0.1213]]}, "run_times": ["r²SCAN and HSE06 on the channel's crystal in our DFT code (8 atoms): 8 s on 16 vCPUs (Intel Xeon).", "melt, quench and vibrations of the glass with PET-MAD, 6 runs (100 atoms): 1,628 to 1,835 s each on 4 vCPUs (AMD EPYC, Intel Xeon).", "r²SCAN relaxation of the glass in our DFT code, 6 runs (100 atoms): 88 to 340 s each on 16 vCPUs (AMD EPYC, Intel Xeon).", "levels of the glass in our DFT code, once with HSE06 and twice with dielectric-dependent PBE0, 6 runs (100 atoms): 212 to 380 s each on 16 vCPUs (AMD EPYC, Intel Xeon).", "melt and quench of the insulator on the channel with PET-MAD, 10 runs (280 atoms): 792 to 1,312 s each on 16 vCPUs (AMD EPYC, Intel Xeon).", "r²SCAN relaxation of the stack in our DFT code, 10 runs (376 atoms): 216 to 580 s each on 16 vCPUs (AMD EPYC, Intel Xeon)."]}